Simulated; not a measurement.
{"formula": "InGaF4", "space_group": "C2/c", "property": "orbital make-up of the electronic states", "method": {"name": "r²SCAN, with Löwdin's projections of the states", "program": "our DFT code", "known_error": "In our tests on 61 crystals, our DFT code and VASP agreed within 0.05 eV on a centre and 1 point on a share nine times in ten, but another choice of orbitals often changes a share by 10 to 60% of itself, and typically moves a centre by 0.1 eV, or by 0.3 for an early metal's d and 0.7 for a metal's p."}, "notes": ["Our DFT code projects the states on free atoms' orbitals, made orthogonal by Löwdin's method, and our own script averages over energy, so counts and shares are approximate.", "A shell's centre is the mean energy of the middle 80% of its filled states, over all its element's atoms, and its marks are the means around their 10% and 90% points. Its count includes its share of the bonds, so a formally empty shell has one too.", "What a shell has below the lowest energy that is counted, as in the 2s bands of N, O and F, is left out, so its count can be short.", "Energies are from the valence-band top, and states are counted down to −12 eV, or −17 for In 5s and Ga 4s. A shell may have gaps between its marks, so its centre is a mean and needn't be a level. Weight in a distant band can pull a mark far out, and the centre too.", "The shares of the highest filled and the lowest empty state are means over any states that are degenerate with them. Those within 0.3 eV can differ, since a flatter band nearby can outweigh that state.", "The rest of the states lies in shells that aren't named, such as most elements' outer s, or in no orbital, as between the atoms.", "These states are calculated without spin–orbit coupling, which would split In 5p.", "The remaining notes are on the crystal's structure and ground state.", "The gap of a halide in r²SCAN is typically 25 to 35% too narrow, by our tests."], "structure": {"cell": {"a": 7.802, "b": 10.678, "c": 4.916, "beta": 113.86}, "sites": [["In", "4e", 0, 0.1474, 0.25], ["Ga", "4e", 0, 0.5815, 0.25], ["F", "8f", 0.1476, 0.2995, 0.6795], ["F", "8f", 0.1454, 0.448, 0.1632]], "relaxed_in": "r²SCAN", "starting_structure": "a calculated one from the Alexandria database"}, "values": {"filled_shells": {"In 5s": {"electrons_per_atom": 1.8, "centre_eV": -1.73, "lower_mark_eV": -5.7, "upper_mark_eV": -0.4}, "In 5p": {"electrons_per_atom": 0.5, "centre_eV": -3.96, "lower_mark_eV": -6.2, "upper_mark_eV": -1.0}, "Ga 4s": {"electrons_per_atom": 0.4, "centre_eV": -8.35, "lower_mark_eV": -8.8, "upper_mark_eV": -7.3}, "Ga 4p": {"electrons_per_atom": 0.6, "centre_eV": -6.36, "lower_mark_eV": -7.1, "upper_mark_eV": -4.0}, "F 2p": {"electrons_per_atom": 5.5, "centre_eV": -5.05, "lower_mark_eV": -7.2, "upper_mark_eV": -3.9}}, "shares_within_0.3_eV_of_the_valence_band_top_percent": {"In 5s": 77, "F 2p": 19, "In 5p": 2, "Ga 4p": 1, "the rest": 1}, "shares_within_0.3_eV_of_the_conduction_band_bottom_percent": {"In 5p": 72, "F 2p": 7, "Ga 4s": 7, "In 5s": 3, "Ga 4p": 2, "the rest": 9}, "shares_of_the_highest_filled_state_percent": {"In 5s": 79, "F 2p": 20}, "shares_of_the_lowest_empty_state_percent": {"In 5p": 59, "Ga 4s": 19, "F 2p": 8, "the rest": 14}}, "ground_state": {"method": "r²SCAN", "program": "our DFT code", "energy_above_hull_meV_per_atom": 31, "magnetic_order": "none"}, "notes_on_the_results": {"notes": ["The remaining notes are on the crystal's structure and ground state.", "Another structure of this formula, one from OQMD in space group C2/c too but with its atoms arranged differently, lies 31 meV per atom below the crystal."]}, "run_times": {"this_property": ["Our DFT code, r²SCAN single point with density of states (12 atoms, 150 k-points, 1,300-point k-mesh for the density of states): 27 s on 16 vCPUs (AMD EPYC)."]}}